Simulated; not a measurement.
{"formula": "TlPmGeS4", "space_group": "P2_1/m", "property": "Bader charges", "method": {"name": "r²SCAN+rVV10, with Bader's analysis of the density", "program": "our DFT code", "known_error": "In our tests on ten compounds of lanthanides with 4f in the core, our DFT code's charge on the lanthanide was 0.03 to 0.08 e higher than VASP's, and no other element's differed by more."}, "notes": ["Sites are numbered by element in the order of the structure's list, and are given only where an element's atoms differ by 0.05 e or more.", "A Bader charge is not an oxidation state: in a salt it's usually smaller, and in an alloy it also counts how the atoms share the space.", "Our own script averages the atoms' charges, and gives any maximum of the density on a bond between two like atoms of a non-metal or metalloid to those atoms.", "The values leave out spin–orbit coupling.", "The remaining notes are on the crystal's structure and ground state.", "Pm is calculated as trivalent, with its 4f electrons held in the core, so their moment and levels are left out. Its PAW file is pslibrary's, regenerated with an added f projector that was set by agreement with VASP.", "The gap in r²SCAN+rVV10 is usually too narrow, but the 4f levels that are left out, above all Pr's and Tb's, can really lie inside a wide gap, and make the real one narrower still.", "The ground state's values with spin–orbit coupling are our DFT code's without it, plus the changes that VASP finds in r²SCAN, since our DFT code can't add it with our PAW files that hold 4f electrons in the core."], "values": {"mean_charges_e": {"Tl": 0.7, "Pm": 1.98, "Ge": 1.39, "S": -1.02}, "charges_of_unlike_sites_e": {"S1": -1.06, "S2": -0.98, "S3": -1.02}, "mean_basin_volumes_Å3": {"Tl": 30.0, "Pm": 18.5, "Ge": 11.9, "S": 28.9}}, "structure": {"cell": {"a": 6.539, "b": 6.583, "c": 8.583, "beta": 107.87}, "sites": [["Tl", "2e", 0.2387, 0.25, 0.4341], ["Pm", "2e", 0.267, 0.25, 0.944], ["Ge", "2e", 0.7174, 0.25, 0.8146], ["S", "2e", 0.9168, 0.25, 0.0756], ["S", "2e", 0.9146, 0.25, 0.6505], ["S", "4f", 0.5076, 0.0088, 0.2213]], "relaxed_in": "r²SCAN+rVV10", "starting_structure": "a calculated one from the Alexandria database"}, "ground_state": {"method": "r²SCAN+rVV10", "program": "our DFT code", "energy_above_hull_meV_per_atom": 0, "magnetic_order_without_4f_moments": "none"}, "run_times": {"this_property": ["Our DFT code, r²SCAN+rVV10 single point with Bader charges (14 atoms, 120 k-points): 16 s on 16 vCPUs (Intel Xeon)."]}}